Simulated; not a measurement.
{"formula": "Tl3Mn2SnF9", "space_group": "P-3m1", "property": "altermagnetism and spin splitting", "method": {"name": "r²SCAN+U (U = 1.7 eV on Mn)", "program": "dft", "known_error": "Its classing of a given order agreed with a second analysis for all 137 antiferromagnets in our tests, so it is as sure as the calculated order and structure."}, "notes": ["In the calculated order, spins are opposed in all of the Mn–Mn pairs at 4.28 Å and in none at 6.12 Å. The real crystal's pattern can be another.", "The values leave out spin–orbit coupling.", "The remaining notes are on the crystal's structure and ground state.", "In our tests on five chlorides and bromides, the gap in r²SCAN with a U was up to 1.5 eV too narrow. We have tested no fluoride, whose gap may be several eV too narrow.", "With spin–orbit coupling a gap in r²SCAN+U is usually too narrow, so it needn't be nearer the real one than the gap without.", "r²SCAN+U can choose the wrong magnetic order, or give one to a crystal that really has none."], "values": {"is_altermagnet": false, "largest_spin_moment_within_a_sphere_μB": 4.22}, "structure": {"cell": {"a": 6.123, "c": 7.779}, "sites": [["Tl", "1a", 0, 0, 0], ["Tl", "2d", "1/3", "2/3", 0.3047], ["Mn", "2d", "1/3", "2/3", 0.8445], ["Sn", "1b", 0, 0, 0.5], ["F", "3e", 0.5, 0, 0], ["F", "6i", 0.1715, 0.8285, 0.6918]], "relaxed_in": "r²SCAN+U (U = 1.7 eV on Mn)", "starting_structure": "a calculated one from the Alexandria database"}, "ground_state": {"method": "r²SCAN+U", "program": "dft", "energy_above_hull_meV_per_atom": 59, "magnetic_order": "antiferromagnetic"}, "notes_on_the_results": {"notes": ["It isn't an altermagnet, since an inversion takes one spin's atoms to the other's, which makes the two spins' bands the same at every k-point. None of the orders that were searched is one."]}}